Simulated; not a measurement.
{"formula": "Ba2Pt3AgGe4", "space_group": "P-4m2", "property": "orbital make-up of the electronic states", "method": {"name": "r²SCAN, with Löwdin's projections of the states", "program": "our DFT code", "known_error": "In our tests on 61 crystals, our DFT code and VASP agreed within 0.05 eV on a centre and 1 point on a share nine times in ten, but another choice of orbitals often changes a share by 10 to 60% of itself, and typically moves a centre by 0.1 eV, or by 0.3 for an early metal's d and 0.7 for a metal's p."}, "notes": ["Our DFT code projects the states on free atoms' orbitals, made orthogonal by Löwdin's method, and our own script averages over energy, so counts and shares are approximate.", "A shell's centre is the mean energy of the middle 80% of its filled states, over all its element's atoms, and its marks are the means around their 10% and 90% points. Its count includes its share of the bonds, so a formally empty shell has one too.", "Energies are from the Fermi level, and states are counted down to −12 eV, or −17 for Ba 5p, Ge 4s and Ge 4p. A shell may have gaps between its marks, so its centre is a mean and needn't be a level. Weight in a distant band can pull a mark far out, and the centre too.", "Densities of states are of both spins, and are converged to about 5%, except beside narrow peaks and in dips. Those at the Fermi level are averaged over about 0.1 eV, so beside a steep edge they take in its tail.", "The rest of the states lies in shells that aren't named, such as most elements' outer s, or in no orbital, as between the atoms. Most metals' empty p shells aren't projected on, so their neighbours' counts and shares take in part of that weight.", "The empty d shell of Ba is projected on for the shares, and not for the counts.", "The d shell of Ba is wide enough to take in part of the neighbours' states, so its weight at the Fermi level can be too high.", "These states are calculated without spin–orbit coupling, which would split Ba 5p and Pt 5d."], "structure": {"cell": {"a": 4.563, "c": 10.211}, "sites": [["Ba", "2g", 0, 0.5, 0.2539], ["Pt", "1a", 0, 0, 0], ["Pt", "2g", 0, 0.5, 0.6161], ["Ag", "1b", 0.5, 0.5, 0], ["Ge", "1c", 0.5, 0.5, 0.5], ["Ge", "1d", 0, 0, 0.5], ["Ge", "2g", 0, 0.5, 0.8707]], "relaxed_in": "r²SCAN", "starting_structure": "a calculated one from the Alexandria database"}, "values": {"filled_shells": {"Ba 5p": {"electrons_per_atom": 6.0, "centre_eV": -13.12, "lower_mark_eV": -13.4, "upper_mark_eV": -11.4}, "Pt 5d": {"electrons_per_atom": 9.0, "centre_eV": -3.42, "lower_mark_eV": -5.1, "upper_mark_eV": -1.7}, "Ag 4d": {"electrons_per_atom": 9.8, "centre_eV": -5.28, "lower_mark_eV": -5.9, "upper_mark_eV": -3.9}, "Ge 4s": {"electrons_per_atom": 1.6, "centre_eV": -8.56, "lower_mark_eV": -10.4, "upper_mark_eV": -2.4}, "Ge 4p": {"electrons_per_atom": 3.0, "centre_eV": -3.09, "lower_mark_eV": -6.7, "upper_mark_eV": -0.4}}, "states_at_the_fermi_level_per_eV_per_atom": 0.5, "mean_states_per_eV_per_atom_in_ranges_from_the_fermi_level": {"−1.5 to 0 eV": 0.53, "−0.3 to 0 eV": 0.51, "0 to 0.3 eV": 0.48, "0 to 1.5 eV": 0.38}, "shares_at_the_fermi_level_percent": {"Ge 4p": 47, "Ba 5d": 20, "Pt 5d": 20, "Ge 4s": 3, "Ag 4d": 2, "the rest": 7}, "states_at_the_fermi_level_per_eV_per_atom_of_its_element": {"Ba 5d": 0.5, "Pt 5d": 0.32, "Ag 4d": 0.11, "Ge 4s": 0.042, "Ge 4p": 0.58}}, "ground_state": {"method": "r²SCAN", "program": "our DFT code", "energy_above_hull_meV_per_atom": 60, "magnetic_order": "none"}, "notes_on_the_results": {"notes": ["Within 1.5 eV of the Fermi level the density of states, per eV and atom and averaged over about 0.1 eV, is highest (0.58) at −0.75 eV. Within 1.5 eV of the Fermi level it is lowest (0.24) at the upper end of that range."]}, "run_times": {"this_property": ["Our DFT code, r²SCAN single point with density of states, 2 runs (10 atoms, 256 k-points, 1,575-point k-mesh for the density of states): 29 to 40 s each on 16 vCPUs (AMD EPYC).", "Of these, the runs added for the analysis of the shells (methods run: r²SCAN) used 7.7 vCPU-minutes.", "Of these, the runs added for the analysis of the Fermi level (methods run: r²SCAN) used 11 vCPU-minutes.", "A calculation may also rest on runs that weren't added for it."]}}